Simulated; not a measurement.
{"material": "amorphous SiO₂/largely crystalline HfO₂ with an oxide layer of Gd, at 10.9×10¹⁴ cations/cm²", "family": "thinner and thicker dipole layers between amorphous silica and largely crystalline hafnia", "design": {"dopant": "Gd", "codopant": null, "share": 50, "cations": 12}, "added_cations_1e14_per_cm2": {"Gd": 10.88}, "method": "Learned potentials made this structure. NEP89 quenched the two films, and PET-MAD relaxed them, and then, with every mass set to 25 u, melted the middle of the stack at 5000 K, held it at 3200 K for 4.5 ps, cooled it to 1400 K in 9 ps and then to 100 K, and relaxed it. r²SCAN in VASP at 420 eV (PAW, Γ point, dipole correction) then relaxed it for up to 12 steps, towards 0.12 eV/Å. Atoms tagged 0 stayed where the potentials put them, and those tagged 2 moved as one body. A threshold shift is the vacuum step of a blank, which is the same stack with a layer of HfO₂, less this stack's. The learned potential is poor for open 4f shells, so it melted Y in place of Gd, and only the DFT relaxation tells the two apart. There Gd is trivalent, with its 4f electrons held in the core, so their levels are left out of the gap. Our DFT code has no PAW file of Eu, Gd or Yb with 4f in the core, so VASP calculated these cells. The undoped ones are our DFT code's. The blank's layer has as many cations as this one. What HSE06 adds to the blank is taken from a blank with eight. No cell was tested for whether bonds still join the silica to the hafnia.", "check_against_measurements": "At this dose the method failed its check. With La, Al and Y, mean shifts from the blank were 0.37 V off, where predicting no shift gives 0.29, though the three came out in the measured order. From the stack with no layer, which wasn't the check's zero, they were 0.20 V off. The measured values were interpolated or scaled from other doses, and the other elements and quantities are unchecked at this one. Measured with Gd alone, in other stacks: about −0.35 V from a cap of unknown dose, though +0.11 V without the gate's silicon overlayer (Caraveo-Frescas et al., Applied Physics Letters, 2012).", "limits": "There is no silicon channel, gate metal or fixed charge, and the layer was put at the interface by hand. The potentials have no explicit long-range electrostatics. PET-MAD's energies favour large dipoles more than r²SCAN's do, so it probably exaggerates differences between layers. The slab's free faces can set its gap. The melt's height is fixed by an assumed volume for each oxide, which the added thickness mostly repeats.", "note": "This is one small glass. Its step scatters from glass to glass by 0.6 to 1.2 V, depending on the layer, so only the mean of many is a prediction. A state's shares are of its weight inside VASP's PAW spheres, and another division would give other shares.", "zero_of_the_shifts": "The blank only adds HfO₂ to HfO₂, which should shift nothing, yet its vacuum step lies 0.41 ± 0.05 V from that of the stack with no layer, for an unknown cause. So the zero of these shifts is unsure by about that much, and those from the blank were mostly more negative than the measured ones.", "threshold_shift_of_all_cells_V": {"mean": -0.701, "standard_error": 0.078, "cells": 128, "mean_from_the_stack_with_no_layer": -0.291}, "r2SCAN": {"vacuum_step_hafnia_less_silica_eV": -1.078, "slab_gap_eV": 3.908, "highest_filled_state_shares": {"Si": 0.0, "O": 0.89, "Hf": 0.02, "Gd": 0.09}, "lowest_empty_state_shares": {"Si": 0.0, "O": 0.14, "Hf": 0.86, "Gd": 0.0}, "threshold_shift_V": -0.351, "largest_force_left_eV_per_angstrom": 0.117, "dopants": {"Gd": {"effective_coordination_number": 5.61, "oxygen_bond_angstrom": 2.326, "share_of_its_oxygens_on_Si": 0.48, "share_of_its_oxygens_on_Hf": 0.45}}, "Si_O_Si_bridges": 40, "oxygens_on_one_Si": 16, "O_O_bonds": 0}, "structure_from_the_learned_potentials": {"cell_angstrom": [10.5, 10.5, 31.0], "elements": "Si Si O O O Si O Si Si O O Si O O Si O O O O O O Si O O Si Si Si Si O O O Si O O O O Si O Si O O O O O Si O O O Si O O Si O Si O O Si O O O Si O Si O O O O O Si O Si O O O O Hf O Hf O Hf O O Hf O Hf Hf O O Hf O O O Hf O Hf O Hf O O O Hf O Hf O Hf Hf O Hf O O O O O O O O O O O O Hf O O O O Hf Hf O O Hf O O O Hf Hf Hf O Hf O O Hf O O O O O O Gd O O O O O Gd O O O Gd Gd Gd Gd Gd Gd O O Gd O O O Gd O Gd Gd O", "tags": "011011000100011110110110101111011001110111111100100100111010000011000100212111112222122221121212211111221112212111212121221212121222212221112211111111111111111111111111111111", "positions_angstrom": [[5.265, 9.789, 6.392], [7.501, 5.77, 9.392], [5.703, 9.382, 18.227], [4.364, 3.748, 6.797], [8.218, 5.111, 10.753], [3.231, 4.95, 11.407], [2.082, 4.79, 7.448], [4.171, 7.804, 8.406], [0.012, 1.104, 7.119], [4.506, 0.969, 12.435], [4.382, 6.175, 8.125], [0.307, 8.926, 6.128], [2.952, 1.602, 7.602], [9.637, 1.01, 12.596], [9.601, 7.799, 11.352], [10.477, 3.916, 11.68], [6.378, 5.677, 12.479], [5.263, 8.869, 7.77], [1.945, 5.181, 10.48], [10.315, 8.89, 12.311], [6.665, 4.502, 8.918], [4.01, 7.992, 11.517], [1.794, 2.916, 9.316], [0.81, 10.486, 6.231], [9.545, 10.082, 13.245], [8.231, 9.89, 6.365], [1.122, 7.265, 17.472], [6.694, 7.125, 11.704], [7.942, 3.738, 13.249], [3.103, 9.212, 12.123], [0.596, 0.721, 8.618], [7.308, 4.37, 11.921], [9.301, 5.087, 17.29], [3.448, 6.298, 5.757], [4.139, 8.991, 5.466], [8.184, 7.506, 12.115], [3.118, 0.422, 11.829], [6.478, 3.212, 11.154], [2.056, 1.378, 8.936], [3.637, 6.483, 11.921], [9.253, 8.422, 9.912], [2.034, 0.889, 12.947], [6.542, 6.902, 10.1], [6.011, 2.26, 14.469], [0.326, 4.948, 10.533], [6.744, 4.564, 15.546], [1.498, 8.148, 5.337], [10.365, 4.466, 8.924], [9.463, 6.067, 15.994], [6.758, 9.815, 5.706], [2.825, 8.132, 7.547], [5.642, 3.561, 9.793], [8.307, 6.558, 8.217], [2.994, 7.885, 5.94], [3.959, 8.164, 9.936], [2.768, 0.659, 10.237], [7.278, 3.232, 14.796], [8.932, 0.849, 6.756], [10.215, 5.25, 14.825], [9.318, 9.075, 5.439], [3.603, 5.219, 7.017], [0.397, 2.699, 7.009], [4.455, 2.186, 7.404], [5.073, 0.924, 6.567], [4.348, 4.325, 10.394], [10.442, 6.479, 11.038], [5.297, 2.321, 8.803], [10.45, 8.149, 7.546], [1.056, 3.74, 8.118], [10.365, 9.855, 14.671], [9.045, 8.014, 8.376], [8.076, 9.159, 7.798], [2.092, 5.719, 25.603], [7.507, 9.775, 20.079], [9.088, 5.719, 25.6], [9.14, 8.525, 19.641], [2.06, 9.826, 21.978], [3.851, 6.079, 21.42], [8.824, 9.379, 17.86], [7.502, 0.542, 21.621], [9.081, 2.909, 25.659], [2.087, 0.468, 25.609], [0.339, 1.76, 25.237], [0.343, 0.507, 23.654], [9.166, 3.205, 20.153], [9.094, 9.598, 24.14], [9.093, 0.47, 25.611], [0.338, 3.233, 23.851], [3.84, 7.008, 25.236], [9.075, 1.862, 21.649], [9.233, 7.089, 21.232], [5.589, 8.158, 25.663], [7.42, 6.028, 21.375], [5.585, 0.468, 25.596], [3.606, 4.702, 17.58], [7.348, 0.501, 23.653], [2.091, 4.346, 24.132], [1.979, 7.018, 21.447], [2.108, 4.542, 21.965], [0.282, 4.528, 20.023], [5.55, 3.482, 20.102], [4.017, 7.385, 19.829], [9.085, 4.344, 24.134], [7.326, 5.755, 23.653], [0.332, 5.836, 21.549], [3.659, 0.618, 21.575], [7.253, 7.195, 19.515], [5.583, 4.348, 24.136], [2.092, 2.911, 25.66], [3.691, 4.771, 19.848], [2.09, 8.161, 25.662], [5.459, 3.896, 18.133], [2.009, 1.824, 21.783], [9.039, 4.615, 21.995], [7.344, 8.479, 23.851], [9.111, 9.852, 22.077], [5.585, 5.716, 25.614], [5.598, 10.089, 21.924], [3.828, 0.499, 23.648], [1.883, 5.863, 17.081], [5.59, 9.59, 24.132], [5.582, 2.909, 25.66], [7.04, 0.125, 16.07], [3.841, 8.475, 23.843], [3.852, 9.954, 20.008], [3.835, 1.759, 25.229], [2.058, 3.256, 20.259], [3.837, 3.223, 23.835], [5.576, 4.578, 21.845], [7.339, 7.008, 25.238], [0.343, 8.479, 23.841], [0.344, 5.756, 23.649], [7.332, 3.229, 23.841], [0.314, 0.645, 21.505], [0.343, 7.012, 25.232], [2.091, 9.597, 24.134], [3.844, 5.752, 23.652], [5.568, 8.672, 20.109], [2.194, 3.345, 18.135], [5.713, 7.155, 21.671], [7.335, 1.762, 25.232], [9.095, 8.158, 25.663], [8.835, 2.418, 18.319], [4.013, 2.242, 20.4], [0.417, 2.034, 19.932], [1.315, 2.997, 15.016], [0.186, 9.762, 20.034], [1.95, 5.366, 14.675], [10.465, 7.388, 16.294], [3.028, 4.177, 12.825], [0.345, 7.332, 18.916], [2.932, 7.341, 14.68], [7.454, 4.581, 19.874], [5.951, 10.462, 14.148], [3.715, 10.488, 15.168], [3.732, 4.37, 15.57], [2.203, 8.475, 17.518], [4.373, 8.698, 16.718], [2.114, 8.625, 19.953], [7.356, 0.544, 18.111], [10.168, 2.834, 13.465], [2.045, 9.369, 14.273], [7.016, 5.534, 17.751], [6.815, 1.904, 20.23], [8.728, 2.696, 15.357], [5.321, 6.208, 14.86], [8.022, 6.806, 15.885], [5.751, 8.324, 15.043], [4.96, 6.399, 17.034], [10.403, 3.198, 16.915], [5.543, 8.202, 12.108], [3.449, 2.299, 14.239], [8.439, 8.99, 15.747], [8.009, 9.708, 13.617]]}, "structure_after_r2SCAN": {"cell_angstrom": [10.5, 10.5, 31.0], "elements": "Si Si O O O Si O Si Si O O Si O O Si O O O O O O Si O O Si Si Si Si O O O Si O O O O Si O Si O O O O O Si O O O Si O O Si O Si O O Si O O O Si O Si O O O O O Si O Si O O O O Hf O Hf O Hf O O Hf O Hf Hf O O Hf O O O Hf O Hf O Hf O O O Hf O Hf O Hf Hf O Hf O O O O O O O O O O O O Hf O O O O Hf Hf O O Hf O O O Hf Hf Hf O Hf O O Hf O O O O O O Gd O O O O O Gd O O O Gd Gd Gd Gd Gd Gd O O Gd O O O Gd O Gd Gd O", "tags": "011011000100011110110110101111011001110111111100100100111010000011000100212111112222122221121212211111221112212111212121221212121222212221112211111111111111111111111111111111", "positions_angstrom": [[5.265, 9.789, 6.392], [7.53, 5.748, 9.371], [5.98, 9.384, 17.97], [4.364, 3.748, 6.797], [8.299, 5.081, 10.683], [3.243, 4.929, 11.311], [2.082, 4.79, 7.448], [4.171, 7.804, 8.406], [0.012, 1.104, 7.119], [4.552, 0.97, 12.273], [4.382, 6.175, 8.125], [0.307, 8.926, 6.128], [2.952, 1.602, 7.602], [9.841, 1.025, 12.291], [9.65, 7.798, 11.316], [10.594, 3.923, 11.614], [6.481, 5.609, 12.416], [5.263, 8.869, 7.77], [1.993, 5.231, 10.362], [10.434, 8.858, 12.237], [6.665, 4.502, 8.918], [4.03, 7.956, 11.531], [1.805, 2.917, 9.312], [0.81, 10.486, 6.231], [9.691, 10.153, 13.038], [8.231, 9.89, 6.365], [1.333, 7.299, 17.112], [6.762, 7.089, 11.679], [8.14, 3.678, 13.122], [3.147, 9.196, 12.122], [0.596, 0.721, 8.618], [7.432, 4.31, 11.848], [9.675, 5.061, 16.953], [3.448, 6.298, 5.757], [4.139, 8.991, 5.466], [8.251, 7.46, 12.108], [3.131, 0.396, 11.792], [6.539, 3.174, 11.117], [2.056, 1.378, 8.936], [3.628, 6.441, 11.92], [9.232, 8.439, 9.906], [2.104, 0.887, 12.951], [6.587, 6.89, 10.084], [6.183, 2.242, 14.255], [0.372, 4.969, 10.482], [6.975, 4.455, 15.4], [1.498, 8.148, 5.337], [10.365, 4.466, 8.924], [9.732, 5.983, 15.61], [6.758, 9.815, 5.706], [2.825, 8.132, 7.547], [5.678, 3.542, 9.784], [8.307, 6.558, 8.217], [2.994, 7.885, 5.94], [3.988, 8.136, 9.946], [2.747, 0.625, 10.215], [7.503, 3.128, 14.632], [8.932, 0.849, 6.756], [10.438, 5.203, 14.401], [9.318, 9.075, 5.439], [3.603, 5.219, 7.017], [0.397, 2.699, 7.009], [4.455, 2.186, 7.404], [5.073, 0.924, 6.567], [4.393, 4.334, 10.343], [10.482, 6.493, 10.952], [5.297, 2.321, 8.803], [10.45, 8.149, 7.546], [1.056, 3.74, 8.118], [10.42, 9.976, 14.514], [9.045, 8.014, 8.376], [8.076, 9.159, 7.798], [2.309, 5.791, 25.26], [7.741, 9.803, 19.782], [9.305, 5.791, 25.256], [9.325, 8.547, 19.282], [2.272, 9.88, 21.634], [4.08, 6.148, 21.103], [9.017, 9.418, 17.527], [7.72, 0.57, 21.303], [9.298, 2.981, 25.316], [2.304, 0.54, 25.266], [0.556, 1.832, 24.894], [0.56, 0.579, 23.31], [9.383, 3.288, 19.916], [9.312, 9.67, 23.796], [9.31, 0.542, 25.268], [0.555, 3.305, 23.508], [4.057, 7.08, 24.892], [9.299, 1.888, 21.319], [9.479, 7.134, 20.912], [5.806, 8.23, 25.319], [7.656, 6.102, 21.07], [5.802, 0.54, 25.252], [3.908, 4.763, 17.353], [7.565, 0.573, 23.31], [2.308, 4.418, 23.788], [2.201, 7.066, 21.095], [2.325, 4.602, 21.646], [0.51, 4.582, 19.703], [5.767, 3.519, 19.851], [4.247, 7.446, 19.506], [9.302, 4.416, 23.79], [7.543, 5.827, 23.31], [0.565, 5.901, 21.223], [3.869, 0.658, 21.242], [7.525, 7.227, 19.233], [5.8, 4.42, 23.792], [2.309, 2.983, 25.317], [3.936, 4.83, 19.562], [2.307, 8.233, 25.318], [5.685, 3.848, 17.888], [2.195, 1.851, 21.43], [9.278, 4.674, 21.676], [7.561, 8.551, 23.507], [9.341, 9.911, 21.767], [5.802, 5.788, 25.27], [5.807, 10.119, 21.604], [4.045, 0.571, 23.305], [2.19, 5.924, 16.892], [5.808, 9.662, 23.789], [5.8, 2.981, 25.317], [7.093, 0.14, 15.799], [4.058, 8.547, 23.499], [4.083, 10.024, 19.663], [4.052, 1.831, 24.886], [2.294, 3.305, 19.98], [4.054, 3.295, 23.491], [5.777, 4.645, 21.564], [7.556, 7.08, 24.894], [0.56, 8.551, 23.497], [0.561, 5.828, 23.305], [7.55, 3.301, 23.497], [0.511, 0.683, 21.157], [0.56, 7.084, 24.888], [2.309, 9.669, 23.79], [4.061, 5.824, 23.308], [5.792, 8.726, 19.819], [2.488, 3.368, 17.898], [5.94, 7.204, 21.346], [7.552, 1.834, 24.888], [9.312, 8.23, 25.32], [8.937, 2.544, 18.123], [4.217, 2.315, 20.154], [0.628, 2.109, 19.547], [1.574, 2.965, 15.017], [0.352, 9.817, 19.697], [2.195, 5.442, 14.453], [10.779, 7.309, 15.836], [3.036, 4.096, 12.683], [0.52, 7.397, 18.526], [3.268, 7.389, 14.56], [7.662, 4.609, 19.642], [6.068, 10.475, 13.829], [3.915, 10.488, 15.034], [3.989, 4.411, 15.353], [2.322, 8.598, 17.057], [4.642, 8.714, 16.455], [2.31, 8.692, 19.601], [7.56, 0.635, 17.794], [10.445, 2.762, 13.385], [2.126, 9.364, 14.37], [7.352, 5.418, 17.476], [6.959, 1.934, 20.016], [8.921, 2.556, 15.2], [5.598, 6.154, 14.67], [8.272, 6.688, 15.569], [6.106, 8.298, 14.854], [5.252, 6.363, 16.855], [10.83, 3.123, 16.926], [5.579, 8.132, 12.102], [3.638, 2.292, 14.18], [8.444, 8.938, 15.44], [8.13, 9.8, 13.315]]}, "run_times": ["melt and quench of 2 cells with the learned potential PET-MAD, 64 runs (174 atoms): 2,160 to 6,438 s each on 4 vCPUs (AMD EPYC, Intel Xeon).", "r²SCAN relaxation in VASP, 128 runs (174 atoms): 1,332 to 7,507 s each on 16 vCPUs (AMD EPYC, Intel Xeon).", "HSE06 single point in VASP, 4 runs (174 atoms): 1,498 to 1,744 s each on 16 vCPUs (AMD EPYC)."]}